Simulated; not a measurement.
{"formula": "CuCrO2", "space_group": "R-3m", "property": "the optical frequencies, with the atoms that move in each", "method": {"name": "lattice dynamics at Γ, starting from the crystal as relaxed in revPBE", "program": "our DFT code", "run_in": "revPBE", "as_run": ["Our DFT code calculated the vibrations at Γ by perturbation theory in revPBE, for the relaxed crystal, in its magnetic order and averaged over that order's domains."], "in_general": "The harmonic frequencies at the zone centre of the primitive cell are calculated in the ground state's own method and magnetic order, for a metal or an insulator. They leave out the longitudinal shift, anharmonicity and the rest of the zone, so they can't show that a crystal is stable. Against 15 or more crystals' measurements, r²SCAN's and HSE06's highest frequency was typically 2 or 3% off, more if soft. Our DFT code gives the force constants, or VASP the forces on displaced atoms, from which our own scripts take them. The scripts impose the crystal's symmetry and the acoustic sum rule, and find the modes."}, "notes": ["Our DFT code calculated the vibrations at Γ by perturbation theory in revPBE, for the relaxed crystal, in its magnetic order and averaged over that order's domains."], "values": {"lowest_optical_vibration_at_Γ_in_cm⁻¹": 136, "highest_vibration_at_Γ_without_the_longitudinal_shift_in_cm⁻¹": 634}, "structure": {"cell": {"a": 3.004, "c": 17.39}, "sites": [["Cu", "3a", 0, 0, 0], ["Cr", "3b", 0, 0, 0.5], ["O", "6c", 0, 0, 0.1077]], "relaxed_in": "revPBE", "starting_structure": "a measured one from the Crystallography Open Database"}, "notes_on_the_results": {"notes": ["Optical vibrations at Γ in cm⁻¹, each with the element that has the largest share of its kinetic energy: 136 (×2, 56% Cu), 348 (52% Cr), 417 (×2, 100% O), 458 (×2, 68% O), 627 (78% O), 634 (100% O). In a polar crystal these are the transverse frequencies.", "Each element's frequency in cm⁻¹, if one of its atoms moved in every primitive cell, all in step, with the other atoms held, as a root mean square over sites and directions: Cu 198, Cr 292 and O 474. That leaves out the forces between an atom and its own copies, the nearest 3.0 Å away, so an atom that moved alone could be far faster. The root mean square of all the frequencies at Γ, with the three acoustic ones as zero, is 379 cm⁻¹."]}, "run_times": {"this_calculation": ["Our DFT code, revPBE DFPT Γ-point phonons with their ground state (16 atoms, 80 k-points, spin-polarised): 6.0 min on 16 vCPUs (AMD EPYC)."]}}